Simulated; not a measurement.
{"formula": "Ta2Ni3Si", "space_group": "P6_3/mmc", "property": "Bader charges", "method": {"name": "r²SCAN, with Bader's analysis of the density", "program": "our DFT code", "known_error": "In our tests on over 100 crystals, our DFT code's and VASP's mean charges of an element differed by 0.01 e in the median, and by about 0.3 e at most, in perchlorates, where our DFT code's match a calculation with all the electrons."}, "notes": ["A Bader charge is not an oxidation state: in a salt it's usually smaller, and in an alloy it also counts how the atoms share the space.", "Our own script averages the atoms' charges, and gives any maximum of the density on a bond between two like atoms of a non-metal or metalloid to those atoms.", "Electrons between the atoms, as in an electride, count as an atom's unless the density has a maximum there.", "The values leave out spin–orbit coupling.", "The remaining notes are on the crystal's structure and ground state.", "r²SCAN can give a metal moments that are too large, or that the real one lacks, and can choose the wrong order."], "values": {"mean_charges_e": {"Ta": 1.02, "Ni": -0.6, "Si": -0.25}, "mean_basin_volumes_Å3": {"Ta": 14.2, "Ni": 11.9, "Si": 12.8}}, "structure": {"cell": {"a": 4.832, "c": 7.614}, "sites": [["Ta", "4f", "1/3", "2/3", 0.0623], ["Ni", "6h", 0.8313, 0.6626, 0.25], ["Si", "2a", 0, 0, 0]], "relaxed_in": "r²SCAN", "starting_structure": "a calculated one from the Materials Project"}, "ground_state": {"method": "r²SCAN", "program": "our DFT code", "energy_above_hull_meV_per_atom": 19, "magnetic_order": "ferromagnetic"}, "run_times": {"this_property": ["Our DFT code, r²SCAN single point with Bader charges (12 atoms, 800 k-points, spin-polarised): 37 s on 16 vCPUs (AMD EPYC)."]}}